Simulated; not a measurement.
{"formula": "MgTi2O5", "space_group": "Cmcm", "property": "electric field gradients and quadrupole couplings", "method": {"name": "r²SCAN", "program": "dft", "known_error": "In our tests on 74 crystals, 83 quadrupole couplings of various elements lay typically 10% from the measured ones, and within 25% four times in five, though small ones can be far off."}, "notes": ["The gradients are for atoms at rest. Vzz is the tensor's principal value of largest size. A coupling is the size of eQVzz/h, for the isotope's tabulated quadrupole moment Q (Stone, IAEA, INDC(NDS)-0833, 2021). A site's number counts its element's sites in the structure's order.", "The remaining notes are on the crystal's structure and ground state.", "In a wide-gap oxide of Ti, V, Nb, Ta, Mo or W, the gap in r²SCAN is typically 0 to 15% below the measured edge of absorption, by our tests."], "caution": "Some of these results are doubtful; see the notes after them.", "structure": {"cell": {"a": 3.728, "b": 9.724, "c": 10.015}, "sites": [["Mg", "4c", 0, 0.196, 0.25], ["Ti", "8f", 0, 0.1328, 0.5672], ["O", "4c", 0, 0.7833, 0.25], ["O", "8f", 0, 0.0465, 0.113], ["O", "8f", 0, 0.3137, 0.0623]], "relaxed_in": "r²SCAN", "starting_structure": "a calculated one from the Materials Project"}, "values": {"sites": {"Mg": {"Vzz_1e21_V_per_m2": -0.097, "asymmetry": 0.98, "isotope": "25Mg", "quadrupole_coupling_size_MHz": 0.467, "highest_NQR_line_MHz": 0.124}, "Ti": {"Vzz_1e21_V_per_m2": 1.72, "asymmetry": 0.17, "Vzz_axis": "at 64° to its shortest bond (to O)", "isotope": "49Ti", "quadrupole_coupling_size_MHz": 10.3, "highest_NQR_line_MHz": 2.2}, "O1": {"Vzz_1e21_V_per_m2": -2.45, "asymmetry": 0.72, "isotope": "17O", "quadrupole_coupling_size_MHz": 1.52, "highest_NQR_line_MHz": 0.42}, "O2": {"Vzz_1e21_V_per_m2": -0.32, "asymmetry": 0.93, "isotope": "17O", "quadrupole_coupling_size_MHz": 0.199, "highest_NQR_line_MHz": 0.053}, "O3": {"Vzz_1e21_V_per_m2": 2.49, "asymmetry": 0.73, "isotope": "17O", "quadrupole_coupling_size_MHz": 1.54, "highest_NQR_line_MHz": 0.427}}}, "ground_state": {"method": "r²SCAN", "program": "dft", "energy_above_hull_meV_per_atom": 0, "magnetic_order": "none"}, "notes_on_the_results": {"notes": ["Where the asymmetry is near 1, Vzz's sign and axis say little."]}, "run_times": {"this_property": ["r²SCAN single point with electric field gradients (16 atoms, 240 k-points): 9 s on 4 vCPUs (AMD EPYC)."]}}